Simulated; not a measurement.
{"formula": "Ag2CdSiTeSe3", "space_group": "Cm", "property": "point defect", "of": {"defect": "Ag vacancy"}, "method": {"name": "HSE06 supercell at one k-point, with the atoms held where r²SCAN+rVV10 left them after a search in PBEsol, and corrected for its size", "program": "VASP 6.6.1, with our DFT code for the band gap and the permittivities, and pydefect 0.10.1 for the correction"}, "notes": ["Charges from +1 to −1 were calculated, in a supercell of 48 atoms whose images lie 11.1 Å apart. There, at one mean-value k-point, away from Γ, VASP relaxed six defect structures with PBEsol, and then, with r²SCAN+rVV10, the best at each charge that the defect held. A relaxation stops, often at its first step in the second functional, once it is predicted to gain under 4 meV more in the first or 8 meV in the second, and that gain is counted. One that runs out of steps may have up to 50 meV left. The size correction (after Kumagai and Oba) uses a static permittivity of 9.7 to 11.2 by axis.", "A shallow level's depth isn't the hybrid's own, since the model takes its mass and permittivity from the study in r²SCAN.", "The remaining notes are on the crystal's structure and ground state.", "r²SCAN+rVV10 puts Cu's and Ag's filled d levels too high, so such a compound's gap is typically 0.6 to 1.1 eV too narrow, and can close."], "caution": "Some of these results are doubtful; see the notes after them.", "structure": {"cell": {"a": 8.453, "b": 8.272, "c": 7.328, "beta": 124.04}, "sites": [["Ag", "4b", 0, 0.2284, 0], ["Cd", "2a", 0.4725, 0, 0.4823], ["Si", "2a", 0.965, 0, 0.4795], ["Te", "2a", 0.3234, 0, 0.7419], ["Se", "2a", 0.8543, 0, 0.7006], ["Se", "4b", 0.3675, 0.2787, 0.2518]], "relaxed_in": "r²SCAN+rVV10", "starting_structure": "a calculated one from the Open Quantum Materials Database"}, "values": {"host_band_gap_eV": 1.21, "stable_charges": [0, -1], "transition_levels": [{"charges": "0/-1", "above_valence_band_eV": 0.1, "below_conduction_band_eV": 1.11, "kind": "shallow acceptor"}]}, "ground_state": {"method": "r²SCAN+rVV10", "program": "our DFT code", "energy_above_hull_meV_per_atom": 62, "magnetic_order": "none"}, "notes_on_the_results": {"notes": ["VASP then ran HSE06 on two of the defect's structures and on the perfect cell, with the atoms held. Those are the states that were stable in r²SCAN or might become so, and the hybrid hasn't tested any other charge. The valence-band top is the perfect cell's highest level, moved by r²SCAN's step from its k-point to the true top, and the gap of 1.2 eV is HSE06's by our DFT code. These values leave out spin–orbit coupling, which hardly changes the ground state's gap.", "As the Fermi level rises through the gap, the defect's charge goes from 0 to −1. (0/−1) is shallow: no deeper state of its hole was found, and a hydrogen-like model with a calculated band mass of 0.81 free-electron masses binds it by roughly 0.097 eV. No positive state was found to be stable in the gap.", "Counting from the valence-band top, the study from r²SCAN+rVV10's energies, in the same gap, has (0/−1) shallow, about 0.097 eV from the valence-band top by a hydrogen-like model.", "At a charge of −1, its 3 nearest Se (at first 2.61 to 2.64 Å away) move about 0.25 Å inwards, and its nearest Te (at first 2.77 Å away) moves about 0.25 Å inwards.", "In HSE06 some of the charge is in a band at a charge of 0, so that state is left out.", "These further numbers aren't settled. A state at a charge of 0 isn't counted, since some of the charge is in a band. If it is counted, then by HSE06's own states, at 0 and −1, (0/−1) lies 0.09 eV above the valence-band top. The energy of so spread a hole depends on the cell. At its one k-point, the perfect crystal's highest filled level lies 0.16 eV below the valence-band top, and the hole gains up to 0.10 eV by exchange with itself."], "on_the_method": {"known_error": "This sort of defect wasn't checked systematically, but donors' levels deeper than 0.1 eV were 0.3 eV from measured ones on average, and anion vacancies' 0.5 eV."}}, "run_times": {"this_property": ["Our DFT code, r²SCAN single point, 2 runs (8 atoms): 11 s (45 k-points) and 22 s (180 k-points) on 4 vCPUs (AMD EPYC).", "Our DFT code, r²SCAN single point with band energies (8 atoms, 120 k-points, bands at 195 k-points): 22 s on 16 vCPUs (AMD EPYC).", "Our DFT code, r²SCAN single point with band energies, 2 runs (8 atoms, 120 k-points, bands at 15 k-points): 28 to 32 s each on 4 vCPUs (Intel Xeon).", "Our DFT code, HSE06 single point with band energies (8 atoms, 75 k-points, bands at 1 k-point): 80 s on 16 vCPUs (AMD EPYC).", "Our DFT code, r²SCAN single point with band energies (8 atoms, 100 k-points, bands at 4 k-points): 17 s on 4 vCPUs (AMD EPYC).", "Our DFT code, r²SCAN DFPT Γ-point phonons, permittivity and Born charges with their ground state (8 atoms, 180 k-points, further k-points of its own for the field's response): 2.6 min on 16 vCPUs (AMD EPYC).", "pydefect, finite-size charge corrections, 6 runs: 2 s each on 4 vCPUs (AMD EPYC), summing to 12 s.", "Its runs, timed or not, include those on the perfect crystal, and the semilocal search for the defect's structures."]}}